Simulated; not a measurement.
{"formula": "Sr3IrO6", "space_group": "P2_1/c", "property": "a calculation that gave no result", "of": {"calculation": "magnetocrystalline anisotropy", "settings": {"functional": "r2SCAN", "self-consistent": false}}, "method": {"name": "magnetocrystalline anisotropy, for the crystal as relaxed in r²SCAN", "program": "dft"}, "notes": ["The remaining notes are on the crystal's structure and ground state.", "With spin–orbit coupling a gap in r²SCAN is usually too narrow, so it needn't be nearer the real one than the gap without.", "The magnetic orders were compared without spin–orbit coupling, which is strong on Ir, and can change which is lowest.", "r²SCAN can choose the wrong magnetic order, or give one to a crystal that really has none."], "caution": "The crystal's structure or ground state is in some doubt; see the notes after the results.", "structure": {"cell": {"a": 5.816, "b": 6.056, "c": 10.134, "beta": 124.64}, "sites": [["Sr", "2a", 0, 0, 0], ["Sr", "4e", 0.2627, 0.0537, 0.7476], ["Ir", "2d", 0.5, 0, 0.5], ["O", "4e", 0.1821, 0.0419, 0.2812], ["O", "4e", 0.2757, 0.6762, 0.0451], ["O", "4e", 0.3921, 0.2355, 0.0609]], "relaxed_in": "r²SCAN", "starting_structure": "a calculated one from the Open Quantum Materials Database"}, "ground_state": {"method": "r²SCAN", "program": "dft", "energy_above_hull_meV_per_atom": 14, "magnetic_order": "antiferromagnetic"}, "notes_on_the_results": {"notes": ["The anisotropy is not settled, since spin–orbit coupling cants the spins or mixes the levels too strongly for second variation to hold. Second variation gives K = 2.60 MJ/m³, which isn't given as a value. Spin–orbit coupling is added to the collinear state by second variation. In r²SCAN the spin moments within atomic spheres are Ir ±1.19, O1 ±0.16, O2 ±0.17, O3 ±0.16 μB. Without spin–orbit coupling, and on a rough k-mesh, the gap is about 0.8 eV. The finest k-mesh has 480 points, with 163 empty bands and a smearing of 0.05 eV.", "The remaining notes are on the crystal's structure and ground state.", "The crystal lies 14 meV per atom above another structure of this formula, one built by analogy with a form of Sr₃WO₆, in space group P1.", "Without a U, the gap in r²SCAN of a compound with moments on an open d shell can be several times too narrow."]}, "run_times": {"this_calculation": ["r²SCAN single point with force-theorem magnetic anisotropy, 2 runs (20 atoms, 60 k-points, spin-polarised): 64 s and 2.9 min (480-point k-mesh for the non-self-consistent bands) on 16 vCPUs.", "pymatgen, Ewald sums of magnetic dipoles: 1 s on 4 vCPUs (Intel Xeon).", "Together these used 63 vCPU-minutes."]}}